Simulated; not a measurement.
{"formula": "Fe13Ge2", "space_group": "P-1", "property": "electric field gradients and quadrupole couplings", "method": {"name": "r²SCAN", "program": "dft", "known_error": "In our tests on 74 crystals, none a known magnet or with a U, 83 quadrupole couplings lay typically 10% from the measured ones, but small ones can be far off, and in four salts with nearly degenerate d orbitals Fe's Mössbauer splittings were mostly 1.6 to 3 times too large."}, "notes": ["The gradients are for atoms at rest. Vzz is the tensor's principal value of largest size. A coupling is the size of eQVzz/h, for the isotope's tabulated quadrupole moment Q (Stone, IAEA, INDC(NDS)-0833, 2021). A site's number counts its element's sites in the structure's order.", "The gradients are those of the magnetic state, whose order, uneven filling of the orbitals or slight distortion can give a site a gradient or an asymmetry that the structure's symmetry forbids. Where it makes a site's atoms differ, the largest is given. An NQR line leaves out the hyperfine field of that order, which would split it.", "The remaining notes are on the crystal's structure and ground state.", "r²SCAN puts the magnetic metals Cr, Fe and Co too low in energy beside many of their compounds, so one that has been made can seem unstable, most of all where that element is among its competing phases.", "r²SCAN can give a metal moments that are too large, or that the real one lacks, and can choose the wrong order."], "caution": "Some of these results are doubtful; see the notes after them.", "values": {"sites": {"Fe1": {"Vzz_1e21_V_per_m2": 5.9, "asymmetry": 0.26}, "Fe2": {"Vzz_1e21_V_per_m2": -4.64, "asymmetry": 0.85}, "Fe3": {"Vzz_1e21_V_per_m2": -2.36, "asymmetry": 0.36}, "Fe4": {"Vzz_1e21_V_per_m2": 2.47, "asymmetry": 0.98}, "Fe5": {"Vzz_1e21_V_per_m2": 2.05, "asymmetry": 0.1}, "Fe6": {"Vzz_1e21_V_per_m2": 3.53, "asymmetry": 0.55}, "Fe7": {"Vzz_1e21_V_per_m2": 3.31, "asymmetry": 0.77}, "Ge": {"Vzz_1e21_V_per_m2": 1.83, "asymmetry": 0.19, "Vzz_axis": "at 53° to its shortest bond (to Fe)", "isotope": "73Ge", "quadrupole_coupling_size_MHz": 8.69, "highest_NQR_line_MHz": 1.44}}}, "structure": {"cell": {"a": 4.716, "b": 6.432, "c": 6.52, "alpha": 66.79, "beta": 81.51, "gamma": 82.41}, "sites": [["Fe", "1a", 0, 0, 0], ["Fe", "2i", 0.1336, 0.8041, 0.4659], ["Fe", "2i", 0.1978, 0.2038, 0.1991], ["Fe", "2i", 0.277, 0.606, 0.9281], ["Fe", "2i", 0.3349, 0.0043, 0.6662], ["Fe", "2i", 0.4066, 0.3996, 0.3988], ["Fe", "2i", 0.4562, 0.8035, 0.131], ["Ge", "2i", 0.0718, 0.3973, 0.7441]], "relaxed_in": "r²SCAN", "starting_structure": "a calculated one from the Alexandria database"}, "ground_state": {"method": "r²SCAN", "program": "dft", "energy_above_hull_meV_per_atom": 11, "magnetic_order": "ferromagnetic"}, "notes_on_the_results": {"notes": ["By Löwdin's projections, Ge's p orbital along the axis of Vzz holds 1.10 electrons, and the two across it 1.17 each on average. These counts move charge from anions to cations, so they compare only between sites with like neighbours, and to about 0.03 electron. In our tests an imbalance of under 0.2 electron followed the gradient poorly.", "At Fe1, Fe2, Fe3, Fe4, Fe5, Fe6 and Fe7, a coarser mesh of k-points may change the gradient by up to a quarter, or by 0.04 × 10²¹ V/m² where it is small.", "Where the asymmetry is near 1, Vzz's sign and axis say little."]}, "run_times": {"this_property": ["r²SCAN single point with electric field gradients, 2 runs (15 atoms, spin-polarised): 3.6 min (528 k-points) and 4.9 min (1,100 k-points) on 16 vCPUs (AMD EPYC).", "r²SCAN single point (15 atoms, 528 k-points, spin-polarised): 3.3 min on 16 vCPUs (AMD EPYC).", "Together these used 3.2 vCPU-hours."]}}